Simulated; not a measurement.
{"formula": "SbO2", "space_group": "Pna2_1", "property": "a structure, formation energy and energy above competing phases from up to four learned potentials", "method": {"name": "a look by learned potentials, starting from the crystal as relaxed in r²SCAN", "program": "UPET 0.3.1; MACE 0.3.16; ASE 3.30", "run_in": "the learned potential PET-MAD", "as_run": ["Learned potentials relaxed the crystal again, with its symmetry kept, so the structure and all values here come from their relaxations and not from DFT's. They give no moments and no gap. This is PET-MAD's structure."], "in_general": "Up to four learned potentials, and not DFT, relax the crystal, its elements and its likeliest competing phases: PET-MAD 1.6 and PET-OMATPES, which learned r²SCAN, and PET-OMat and MACE-MPA-0, which learned PBE. The first that suits it gives the values. None has dispersion or tells magnetic orders apart. For nine in ten dense, nonmagnetic crystals, volume was within 1% of r²SCAN's, and energy above competing phases within 25 meV per atom. ASE relaxes each structure, and our own scripts compare their energies. A gas is taken as a solid, with a fixed correction to r²SCAN's gas in the potentials that learned that functional.", "caveats": ["This is the usual orthorhombic Sb₂O₄. An early report has it as cubic."]}, "notes": ["potential | learned from | space group | volume (Å³ per atom) | formation energy (eV per atom) | height above the lowest mixture (meV per atom) | height above the formula's lowest other listed structure (meV per atom)", "Fixed settings of the potentials' relaxations of a crystal and its competing phases, unless a run says otherwise: BFGS moves the atoms and the cell together, in steps of up to 0.15 Å, until the forces are under 0.003 eV/Å or ten energies in a row lie within 0.04 meV per atom. It stops after 300 steps, or fewer in a cell of over 20 atoms, and has then settled only if its energy moved by under 2 meV per atom in the last fifth of those steps."], "values": {"volume_in_a_learned_potential_at_its_own_relaxed_structure_in_Å³_per_atom": 13.05, "formation_energy_in_a_learned_potential_at_its_own_relaxed_structures_in_eV_per_atom": -1.47, "energy_above_competing_phases_in_a_learned_potential_at_its_own_relaxed_structures_in_meV_per_atom": -79}, "structure": {"cell": {"a": 5.458, "b": 4.839, "c": 11.852}, "sites": [["Sb", "4a", 0.0228, 0.0378, 0], ["Sb", "4a", 0.1303, 0.5011, 0.2485], ["O", "4a", 0.0772, 0.8011, 0.8051], ["O", "4a", 0.1502, 0.6658, 0.4064], ["O", "4a", 0.1537, 0.2976, 0.6925], ["O", "4a", 0.1811, 0.34, 0.0942]], "relaxed_in": "r²SCAN", "starting_structure": "a measured one from the Crystallography Open Database"}, "notes_on_the_results": {"notes": ["Learned potentials relaxed the crystal again, with its symmetry kept, so the structure and all values here come from their relaxations and not from DFT's. They give no moments and no gap. This is PET-MAD's structure.", "Relaxed SbO₂: space group Pna2_1, 24 atoms in the primitive cell, 13.05 Å³ per atom, 6.52 g/cm³", "{\"group\": \"Pna2_1\", \"cell\": {\"a\": 5.449, \"b\": 4.841, \"c\": 11.873}, \"sites\": [[\"Sb\", \"4a\", 0.0256, 0.0367, 0], [\"Sb\", \"4a\", 0.1296, 0.501, 0.2484], [\"O\", \"4a\", 0.0741, 0.8059, 0.8051], [\"O\", \"4a\", 0.1464, 0.6645, 0.4067], [\"O\", \"4a\", 0.1593, 0.3033, 0.6927], [\"O\", \"4a\", 0.1825, 0.3421, 0.0937]]}", "Neighbours: Sb1 has 5 O (4 at 2.04 to 2.25 and 1 at 2.58 Å) [2 more O at 2.99 to 3.08 Å]. Sb2 has 6 O at 1.95 to 2.04 Å [SbO₆ octahedron, angles 81 to 99°]. O1 has 3 Sb (1 at 1.97, 1 at 1.99 and 1 at 2.58 Å, the nearest two 134° apart). O2 has 3 Sb (1 at 2.04, 1 at 2.05 and 1 at 2.19 Å). O3 has 2 Sb at 1.95 and 1.98 Å (136° apart). O4 has 3 Sb (1 at 2.01, 1 at 2.04 and 1 at 2.25 Å). The shortest Sb–Sb distance is 3.42 Å.", "PET-MAD | r²SCAN | Pna2_1 | 13.05 | −1.470 | −79 | 4", "PET-OMATPES | r²SCAN | Pna2_1 | 12.97 | −1.520 | −85 | 1", "PET-OMat | PBE | Pna2_1 | 13.57 | −1.363 | −63 | −1", "MACE-MPA-0 | PBE | Pna2_1 | 13.74 | −1.320 | −67 | −1", "Each potential's energies are on its own scale. It relaxed the elements too, and the listed phases that were likeliest to compete: 8 compounds of other formulas and 2 other structures of this formula. In PET-MAD the energy above these competing phases is −79 meV per atom, which is the height above the mixture. The crystal lies within 5 meV per atom of the lowest other listed structure in that potential, which counts as a tie.", "In PET-MAD and PET-OMATPES, the lowest mixture is 61% Sb₄O₇ (structure by analogy, space group P-1) and 39% Sb₂O₅ (space group C2/c), by atoms. In PET-OMat, it is 63% Sb₆O₁₃ (from the Materials Project, space group P2_1/m) and 37% Sb₄O₇ (structure by analogy, space group P-1), by atoms. In MACE-MPA-0, it is 79% Sb₆O₁₃ (from the Materials Project, space group P2_1/m) and 21% Sb₂O₃ (from the Materials Project, space group Pccn), by atoms. In PET-MAD, PET-OMATPES and PET-OMat, the formula's lowest other listed structure is SbO₂ (from the Materials Project, space group C2/c). In MACE-MPA-0, it is SbO₂ (from the Materials Project, space group Pnna).", "Relaxing the crystal took 14 steps in PET-MAD, 14 steps in PET-OMATPES (from PET-MAD's result), 24 steps in PET-OMat and 24 steps in MACE-MPA-0."]}, "run_times": {"this_calculation": ["The learned potentials MACE-MPA-0, PET-MAD, PET-OMat and PET-OMATPES, relaxation in each, 15 runs: from 23 s (2 atoms) to 57 s (40 atoms) on 4 vCPUs, summing to 9.2 min."]}}